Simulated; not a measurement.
{"formula": "Au4GaSn", "space_group": "C2/m", "property": "Mössbauer parameters", "of": {"nucleus": "197Au"}, "method": {"name": "r²SCAN", "program": "dft", "known_error": "Those of linear gold(I) were 11 to 38% too small, and those of square-planar gold(III) up to 1.9 mm/s off, most of all where the measured one is near zero."}, "notes": ["Spin–orbit coupling is left out, which can move the gradients at and beside Au and Sn. In our tests it moved some heavy elements' by next to nothing, and Bi's in Bi₂Se₃ by over half."], "values": {"sites": {"Au1": {"isomer_shift_mm_per_s": null, "quadrupole_splitting_mm_per_s": -1.51, "Vzz_1e21_V_per_m2": -14.0, "asymmetry": 0.34, "Vzz_axis": "along its bonds to Au and Ga"}, "Au2": {"isomer_shift_mm_per_s": null, "quadrupole_splitting_mm_per_s": -1.71, "Vzz_1e21_V_per_m2": -15.5, "asymmetry": 0.48, "Vzz_axis": "along c (along its bonds to Au and Sn)"}}}, "structure": {"cell": {"a": 5.21, "b": 5.33, "c": 8.201, "beta": 93.53}, "sites": [["Au", "4i", 0.0337, 0, 0.6782], ["Au", "4i", 0.4491, 0, 0.1601], ["Ga", "2a", 0, 0, 0], ["Sn", "2d", 0, 0.5, 0.5]], "relaxed_in": "r²SCAN", "starting_structure": "a calculated one from the Alexandria database"}, "ground_state": {"method": "r²SCAN", "program": "dft", "energy_above_hull_meV_per_atom": 61, "magnetic_order": "none"}, "notes_on_the_results": {"notes": ["The parameters are for atoms at rest. Velocities are for the γ ray of 77.3 keV. The splitting has the sign of eQVzz, for the ground level's tabulated quadrupole moment Q of +547 mb (Stone, IAEA, INDC(NDS)-0833, 2021). A site's number counts its element's sites in the structure's order.", "At Au1 the isomer shift comes out as +1.60 mm/s.", "At Au2 the isomer shift comes out as +1.69 mm/s.", "By Löwdin's projections in the DFT code, Au1's d orbitals hold 9.69 electrons, and dxy + dx²−y² − (dxz + dyz)/2 − dz² is +0.04, with z along the axis of Vzz; Au2's d orbitals hold 9.67 electrons, and dxy + dx²−y² − (dxz + dyz)/2 − dz² is +0.03, with z along the axis of Vzz. These counts move charge from anions to cations, so they compare only between sites with like neighbours, and to about 0.03 electron. A positive imbalance makes Vzz more positive, but uneven p orbitals, which aren't counted, often outweigh it.", "The isomer shift is against a source in Pt, from the density at the nucleus by a straight line that is fitted to the measured shifts of 12 sites. It misses those by nearly a fifth of their range, so the shift isn't given as a value."]}, "run_times": {"this_property": ["r²SCAN single point with electric field gradients (6 atoms, 3,610 k-points): 33 s on 16 vCPUs (Intel Xeon).", "r²SCAN single point with electric field gradients on a coarser k-mesh as a check (6 atoms, 1,690 k-points): 53 s on 4 vCPUs (Intel Xeon).", "r²SCAN single point (6 atoms, 800 k-points): 45 s on 4 vCPUs (AMD EPYC).", "Together these used 15 vCPU-minutes."]}}